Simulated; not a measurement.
{"formula": "Dy3CuGeSe7", "space_group": "P6_3", "property": "self-trapping of a carrier as a small polaron", "of": {"carrier": "electron"}, "method": {"name": "r²SCAN supercell at one k-point, searched from several distortions in PBEsol, with the carrier's self-interaction avoided by taking its energy from an orbital of the distorted, neutral cell and its forces from a run with a twentieth of it", "program": "VASP 6.6.1, with our DFT code for the permittivities", "known_error": "In 34 cases in oxides and halides, of which only three were free holes, it agreed with measurement on whether a carrier traps itself."}, "notes": ["A starting distortion around a single atom was calculated for Dy and Ge, and for no other element. The 4f shell of Dy is frozen, so the electron can't go into it here. If it does in the real crystal, it is trapped more deeply.", "Only a few of the crystal's bonds and sites were distorted, so a trap elsewhere isn't ruled out.", "The remaining notes are on the crystal's structure and ground state.", "Dy is calculated as trivalent, with its 4f electrons held in the core, so their moment and levels are left out. Its PAW file is pslibrary's, regenerated with an added f projector that was set by agreement with VASP.", "r²SCAN puts Cu's and Ag's filled d levels too high, so such a compound's gap is typically 0.6 to 1.1 eV too narrow, and can close."], "structure": {"cell": {"a": 10.234, "c": 6.168}, "sites": [["Dy", "6c", 0.1411, 0.3574, 0], ["Cu", "2a", 0, 0, 0.4271], ["Ge", "2b", "1/3", "2/3", 0.5832], ["Se", "2b", "1/3", "2/3", 0.2031], ["Se", "6c", 0.0931, 0.5719, 0.746], ["Se", "6c", 0.107, 0.262, 0.4485]], "relaxed_in": "r²SCAN", "starting_structure": "a measured one from the Crystallography Open Database"}, "values": {"trapping_energy_eV": 0.0}, "ground_state": {"method": "r²SCAN", "program": "our DFT code", "energy_above_hull_meV_per_atom": 7, "magnetic_order_without_4f_moments": "none"}, "notes_on_the_results": {"notes": ["The supercell has 48 atoms, and its images lie 10.2 Å apart. In that cell, at one mean-value k-point, away from Γ, VASP relaxed two starting distortions with PBEsol, in which none bound the electron, and then the likeliest of them with r²SCAN. In r²SCAN, at that k-point, the undistorted cell's lowest empty orbital is 50% on Se, 25% on Ge and 23% on Dy, counting only what lies within spheres about the atoms, which would miss much of it if it is s-like.", "No self-trapped electron was found. From the likeliest starting structure it spread too far to count as localised in both functionals, even when the forces that it exerts on the atoms were artificially increased. So the trapping energy is given as 0. A large polaron, wider than the cell, isn't ruled out."]}, "run_times": {"this_property": ["Our DFT code, r²SCAN single point (24 atoms, 36 k-points): 47 s on 4 vCPUs (AMD EPYC).", "Our DFT code, r²SCAN DFPT Γ-point phonons, permittivity and Born charges with their ground state (24 atoms, 45 k-points, 288-point k-mesh for the field's response in a reduced basis): 59 min on 16 vCPUs (AMD EPYC)."]}}